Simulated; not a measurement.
{"formula": "Ba2CeS4", "space_group": "Pbam", "property": "relaxed structure and formation energy", "method": {"name": "r²SCAN+rVV10", "program": "dft", "known_error": "On compounds with a large volume per atom in our tests, it missed measured formation enthalpies by 0.06 eV per atom and volumes by 1.7% on average. Its competing phases and elements may have used any of our builds. Put on one zero, their energies agreed within 0.13 meV per atom in nine of ten, but about one magnetic run in fifty ended in another state."}, "notes": ["A learned potential took the relaxation's first steps, and DFT finished it. No distortion of lower symmetry was looked for, except any that an order of spins or orbitals brings, so the crystal may be unstable against one.", "The hull is built from a list of measured and predicted phases of these elements, in the same method. Most of those were relaxed by a learned potential and then loosely by DFT, which in a few left the potential's cell as it was.", "A label such as S1 counts that element's sites, in the structure's order.", "The formation energy is relative to bcc Ba, fcc Ce and orthorhombic S₈.", "Our list of phases has no other structure of this formula, so none was compared.", "r²SCAN leaves the 4f electron of trivalent Ce at the Fermi level, which can make an insulator a metal. A partly filled 4f shell has several states in r²SCAN, and a calculation can end in one that is up to 0.1 eV per atom above the lowest.", "The gap in r²SCAN+rVV10 is typically 20 to 30% too narrow, by our tests."], "caution": "Some of these results are doubtful; see the notes after them.", "values": {"formation_energy_eV_per_atom": -2.306, "energy_above_hull_meV_per_atom": 6, "cohesive_energy_eV_per_atom": 5.32, "band_gap_eV": 1.39, "gap_is_direct": true, "least_direct_gap_eV": 1.39, "density_g_per_cm3": 4.35, "volume_Å3_per_atom": 29.58, "magnetic_order": "none", "dimensions_of_bonding": 3, "is_polar": false, "nearest_neighbours_Å": {"Ce–S": 2.66, "Ba–S": 3.1}, "neighbours": {"Ba": "7 S at 3.10 to 3.47 Å", "Ce": "6 S (2 at 2.66 and 4 at 2.81 Å) [CeS₆ octahedron, angles 79 to 101°]", "S1": "2 Ce at 2.81 Å (101° apart) and 3 Ba (1 at 3.23, 1 at 3.26 and 1 at 3.47 Å)", "S2": "1 Ce at 2.66 Å and 4 Ba (2 at 3.10 and 2 at 3.11 Å)"}, "lowest_mixture_of_other_formulas": [{"formula": "Ba4CeS6", "space_group": "R-3c", "share_of_atoms": 0.673, "formation_energy_eV_per_atom": -2.365, "structure_is_by_analogy": true}, {"formula": "BaCe2S5", "space_group": "P2_1/c", "share_of_atoms": 0.327, "formation_energy_eV_per_atom": -2.202, "structure_is_by_analogy": true}], "energy_above_that_mixture_meV_per_atom": 6}, "structure": {"cell": {"a": 7.717, "b": 12.336, "c": 4.35}, "sites": [["Ba", "4g", 0.08, 0.3193, 0], ["Ce", "2b", 0, 0, 0.5], ["S", "4g", 0.2164, 0.0509, 0], ["S", "4h", 0.1343, 0.8016, 0.5]], "relaxed_in": "r²SCAN+rVV10", "before_relaxation": {"source": "a calculated one from the Alexandria database", "space_group": "Pbam", "cell": {"a": 7.769, "b": 12.496, "c": 4.389}, "sites": [["Ba", "4g", 0.08, 0.319, 0], ["Ce", "2b", 0, 0, 0.5], ["S", "4g", 0.2152, 0.0495, 0], ["S", "4h", 0.1336, 0.8027, 0.5]]}}, "notes_on_the_results": {"notes": ["Through its 7 S, Ba shares faces with 2 Ba, edges with 3 Ba and 4 Ce, and corners with 6 Ba and 2 Ce. Through its 6 S, Ce shares edges with 8 Ba and 2 Ce, and corners with 4 Ba.", "The relaxed crystal is itself among the listed phases, one from Alexandria.", "No moments survive from a start with parallel spins.", "The band gap is direct, at Γ. The conduction bands are as low at the zone-boundary point k = (0.5, 0.5, 0), to within 0.01 eV. Here k is in the reciprocal axes of the conventional cell.", "Its Ce comes out tetravalent, with no moment, which is doubtful in a compound without N, O, F or Cl: in our tests Ce was trivalent in all 30 such compounds that had a gap and a measured structure, though most of their formulas ask for that. So the real crystal, if it exists, may have moments on Ce, and then a narrower gap or none, whatever the method's usual error."]}, "run_times": {"relaxation_and_ground_state": ["The learned potential PET-MAD, first guess at the structure, which DFT may not use (14 atoms): 18 s on 4 vCPUs (AMD EPYC).", "r²SCAN+rVV10 single point (14 atoms, 30 k-points, spin-polarised): 23 s on 4 vCPUs (Intel Xeon).", "r²SCAN+rVV10 single point (14 atoms, 135 k-points): 6 s on 16 vCPUs (AMD EPYC).", "r²SCAN+rVV10 relaxation (14 atoms, 30 k-points, 5 steps): 7 s on 16 vCPUs (AMD EPYC).", "r²SCAN+rVV10 single point with band energies, 2 runs (14 atoms, 30 k-points): 11 s (bands at 20 k-points) and 13 s (bands at 49 k-points) on 16 vCPUs (Intel Xeon).", "Together these used 13 vCPU-minutes."]}}